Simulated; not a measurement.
{"formula": "NiRhF6", "space_group": "P312", "property": "relaxed structure and formation energy", "method": {"name": "r²SCAN+U (U = 2.4 eV on Ni)", "program": "dft", "known_error": "On oxides and halides with a U in our tests, it missed measured formation enthalpies by 0.03 eV per atom and volumes by 1% on average. Its competing phases and elements may have used any of our builds. Put on one zero, their energies agreed within 0.13 meV per atom in nine of ten, but about one magnetic run in fifty ended in another state."}, "notes": ["A learned potential took the relaxation's first steps, and DFT finished it. No distortion of lower symmetry was looked for, except any that an order of spins or orbitals brings, so the crystal may be unstable against one.", "The hull is built from a list of measured and predicted phases of these elements, in the same method. Most of those were relaxed by a learned potential and then loosely by DFT, which in a few left the potential's cell as it was.", "The energies of the metals with a U, and of O₂, F₂ and Cl₂, each have a shift that is fitted to measured formation enthalpies.", "In our tests on fluorides of Cr and Co, the method favoured the metal's higher valence by about 0.2 eV per metal atom, which bears on the energy above the hull.", "The formation energy is relative to Ni's fitted energy, fcc Rh and F₂'s fitted energy.", "The calculation leaves out spin–orbit coupling, which is strong on Rh, and can change or remove the moments, and with them the order and any gap.", "r²SCAN+U can choose the wrong magnetic order, or give one to a crystal that really has none."], "caution": "Some of these results are doubtful; see the notes after them.", "values": {"formation_energy_eV_per_atom": -1.936, "energy_above_hull_meV_per_atom": 15, "band_gap_eV": 0.35, "gap_is_direct": true, "least_direct_gap_eV": 0.35, "density_g_per_cm3": 4.99, "volume_Å3_per_atom": 11.46, "magnetic_order": "ferromagnetic", "kind_of_order_is_decided_in_this_method": true, "net_moment_μB_per_formula_unit": 3.0, "dimensions_of_bonding": 3, "is_polar": false, "nearest_neighbours_Å": {"Rh–F": 1.92, "Ni–F": 2.0}, "neighbours": {"Ni": "6 F at 2.00 Å [NiF₆ octahedron]", "Rh": "6 F at 1.92 Å [RhF₆ octahedron]", "F": "1 Rh at 1.92 Å and 1 Ni at 2.00 Å (Rh–F–Ni 133°)"}, "shortest_distances_of_other_pairs_Å": {"Ni–Rh": 3.6}, "lowest_mixture_of_other_formulas": [{"formula": "NiRh2F12", "space_group": "P-1", "share_of_atoms": 0.469, "formation_energy_eV_per_atom": -1.714, "structure_is_by_analogy": true}, {"formula": "NiF2", "space_group": "P4_2/mnm", "share_of_atoms": 0.281, "formation_energy_eV_per_atom": -2.309, "structure_is_from": "the Materials Project"}, {"formula": "RhF3", "space_group": "R-3c", "share_of_atoms": 0.25, "formation_energy_eV_per_atom": -1.827, "structure_is_from": "the Materials Project"}], "energy_above_that_mixture_meV_per_atom": -27}, "structure": {"cell": {"a": 4.813, "c": 4.571}, "sites": [["Ni", "1a", 0, 0, 0], ["Rh", "1d", "1/3", "2/3", 0.5], ["F", "6l", 0.0095, 0.3442, 0.2526]], "relaxed_in": "r²SCAN+U (U = 2.4 eV on Ni)", "before_relaxation": {"source": "a calculated one from the Alexandria database", "space_group": "P312", "cell": {"a": 4.91, "c": 4.632}, "sites": [["Ni", "1a", 0, 0, 0], ["Rh", "1d", "1/3", "2/3", 0.5], ["F", "6l", 0.011, 0.3433, 0.2532]]}}, "notes_on_the_results": {"notes": ["Through its 6 F, Ni shares corners with 6 Rh. Through its 6 F, Rh shares corners with 6 Ni.", "The crystal lies 15 meV per atom above another structure of this formula, one from the Materials Project in space group R-3. That structure has a formation energy of −1.951 eV per atom and 11.9 Å³ per atom, and is listed with 8 atoms in its primitive cell. On its own mesh of k-points, that structure's gap is 0.5 eV in r²SCAN+U (a full calculation may find another magnetic order, and a gap that differs by about 1 eV). The Materials Project or the COD lists a sample in that space group.", "Occupations of the d shells' natural orbitals, out of 1 for each spin, with U = 2.4 eV on Ni: Ni, majority 1.00 × 3, 0.99 × 2 and minority 0.99 × 3, 0.10 × 2.", "The electrons with a U may settle in several states, and this is the lowest that a search found in this cell.", "The band gap is direct, at M. Both edges of the gap belong to the minority spin.", "The crystal has moments on Rh, which has no U, and in our tests on such compounds the gap in r²SCAN+U was typically a third of HSE06's."]}, "run_times": {"relaxation_and_ground_state": ["The learned potential PET-OMat, first guess at the structure, which DFT may not use (8 atoms): 10 s on 4 vCPUs (AMD EPYC).", "r²SCAN+U single point, 11 runs: from 6 s (8 atoms, 150 k-points, light settings) to 21 s (8 atoms, 8×8×8 k-mesh, spin-polarised) on 4 vCPUs, summing to 2.0 min.", "r²SCAN+U single point, 12 runs (spin-polarised): from 10 s (16 atoms, 96 k-points, light settings) to 53 s (32 atoms, 128 k-points) on 16 vCPUs (AMD EPYC), summing to 4.6 min.", "r²SCAN+U search for the lowest filling of the orbitals, 2 runs (8 atoms, 36 k-points, spin-polarised, light settings): 9 to 23 s each on 4 vCPUs (Intel Xeon).", "r²SCAN+U relaxation, 4 runs (spin-polarised): from 11 s (8 atoms, 252 k-points, 6 steps) to 81 s (32 atoms, 48 k-points, 5 steps) on 16 vCPUs (AMD EPYC), summing to 2.5 min.", "r²SCAN+U single point with band energies (8 atoms, 8×8×8 k-mesh, bands at 178 k-points, spin-polarised): 18 s on 16 vCPUs (AMD EPYC).", "r²SCAN+U single point with band energies (8 atoms, 8×8×8 k-mesh, bands at 20 k-points, spin-polarised): 24 s on 4 vCPUs (Intel Xeon).", "Together these used 2.2 vCPU-hours."]}}